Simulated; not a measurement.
{"formula": "LiSiON", "space_group": "Pca2_1", "property": "refractive index and optical absorption", "method": {"name": "r²SCAN by independent particles, moved to HSE06's gap, without excitons, local fields, phonons or spin–orbit coupling", "program": "dft", "known_error": "In our tests on 54 crystals with direct gaps over 1.2 eV, it missed the refractive index measured below the gap by 3% on average, while Abbe numbers were about a quarter too high, and absorption near the edge was often only half the measured."}, "notes": ["The onsets share the error of HSE06's gap. In our tests on 19 crystals other than halides to which it gave over 6 eV, HSE06 missed the measured gap, mostly an edge of absorption, by 0.65 eV on average, and was usually too narrow.", "The remaining notes are on the crystal's structure and ground state.", "The gap in r²SCAN is typically 20 to 30% too narrow, by our tests."], "values": {"refractive_index_at_long_wavelengths": 1.76, "electronic_permittivity": 3.11, "refractive_index_at_589_nm": 1.78, "refractive_index_at_589_nm_by_polarisation": {"along a": 1.78, "along b": 1.76, "along c": 1.8}, "birefringence_at_long_wavelengths": 0.045, "birefringence_at_589_nm": 0.048, "abbe_number": 62, "onset_of_direct_absorption_at_1_per_μm_eV": 7.72, "onset_above_band_gap_eV": 0.58, "onset_of_direct_absorption_at_10_per_μm_eV": 8.14, "direct_absorption_at_589_nm_per_μm": 0, "efficiency_of_an_ideal_solar_cell_0.5_μm_thick_by_direct_absorption_percent": 0.0}, "structure": {"cell": {"a": 5.186, "b": 6.348, "c": 4.747}, "sites": [["Li", "4a", 0.0979, 0.1132, 0], ["Si", "4a", 0.0809, 0.6207, 0.0132], ["O", "4a", 0.0397, 0.1555, 0.5942], ["N", "4a", 0.1088, 0.5855, 0.6493]], "relaxed_in": "r²SCAN", "starting_structure": "a calculated one from the Materials Project"}, "ground_state": {"method": "r²SCAN", "program": "dft", "energy_above_hull_meV_per_atom": 0, "magnetic_order": "none"}, "notes_on_the_results": {"notes": ["Every transition is moved up by 0.92 eV, which makes the least direct gap 7.20 eV, as in HSE06. The band gap in HSE06 is 7.14 eV, and without phonons nothing is absorbed between the two.", "The transition across r²SCAN's least direct gap, at Γ, is weak: its Kane energy 2|p|²/m is 0.89 eV, as a mean over polarisations (0.00 along a, 0.00 along b and 2.7 along c). The first transition at that point whose mean Kane energy is 1 eV or more lies 0.64 eV higher.", "Direct absorption that is under 1 per μm, but can still matter in a thick piece, begins at the least direct gap of 7.20 eV.", "Some polarisation reaches 1 per μm at 7.26 eV, and at 8.11 eV all of them do, a spread of 0.86 eV. By axis, it is first reached at 7.78 eV along a, 8.11 eV along b and 7.26 eV along c.", "Up to 14 eV, the mean ε₂, smoothed, has peaks of 3.6 at 9.0 eV, 5.0 at 10.4 eV, 4.8 at 11.5 eV and 4.1 at 12.8 eV."]}, "run_times": {"this_property": ["HSE06 single point with band energies (16 atoms, 36 k-points, bands at 6 k-points): 31 s on 16 vCPUs (Intel Xeon).", "r²SCAN single point with independent-particle optics, 2 runs (16 atoms, 120 k-points): 15 s (1 k-point for the optics, 29 empty bands) and 2.0 min (42 empty bands) on 4 vCPUs (AMD EPYC).", "Together these used 17 vCPU-minutes."]}}